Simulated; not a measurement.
{"series": "Quadrupole couplings: pairs of H in oxygen vacancies in amorphous In–Ga–Zn oxide (In:Ga:Zn = 4:2:3)", "what_changes": "the site", "about": "These values are gathered from the members' own records, and the series may have further members that aren't given here. A pair of members is compared in the methods that have both. The methods disagree on it if two put it in opposite orders, each by more than any stated margin, and it's otherwise too close to tell if one is within that margin. Signs are counted likewise. A percentage is null where the mean size is within the margin. Agreement between methods doesn't show that they're right.", "quantities": [{"quantity": "the size of ⁷¹Ga's C_Q at the nearest metal to an H on metal at charge 0, in MHz", "methods_and_checks": ["Plane-wave PAW DFT in VASP 6.6.1, with the potentials In_d, Ga_d_GW, Zn, O and H, at 450 eV, in a periodic amorphous cell of about 72 metal atoms, made self-consistent at the one k-point (¼, ¼, ¼). Each run begins with a rough one in PBEsol, which in a charged cell gives a BRMIX warning, as it starts from neutral atoms. Every run is a single point at a structure that r²SCAN relaxed in our DFT code, in a cell that a learned potential had quenched. A defect's structure is a minimum from a search about one site. It needn't be the lowest there, nor its charge the stable one. The cell has one defect for about 100 O, and a uniform background cancels any charge. Its O are matched to the perfect film's by the least movement, which also names any vacant site, and a distance from the defect is from the nearest of that site and its H. r²SCAN and LAK are meta-GGAs, and HSE06 is a screened hybrid. A quadrupole coupling, as NMR sees it, is C_Q = eQV_zz/h, where V_zz is the largest principal value in size of the electric field gradient at the nucleus, with the atoms at rest and no spin. η is that tensor's asymmetry, from 0 to 1, and near 1 the sign of C_Q means little. Q is 2.85783 for ²H, −25.58 for ¹⁷O, 772 for ¹¹⁵In, 107 for ⁷¹Ga and 122 for ⁶⁷Zn, in mb (Pyykkö, Mol. Phys. 116, 1328, 2018), the last good to 8%. The cores are frozen, so their polarisation is left out. The atoms described are any H, any hydroxyl's O, the nearest metal to any H on metal and, where electrons are trapped, the nearby metal or pair of metals whose spheres gain most s electrons in r²SCAN. Beside an H, those must also match the metals that hold the electrons in our DFT code. If that leaves no O or no metal, the most changed one is added, which is that within 4 Å whose 1s level the defect moves most, up or down. In, Ga and Zn count as bonded to O within 2.65, 2.35 and 2.5 Å, and to H within 2.45, 2.2 and 2.25, and H to O within 1.3. Against PySCF's r²SCAN with all electrons in 11 small molecules, the gradients at In, Ga and Zn were on average 10 to 12% too small with the usual potentials, and 2 to 4% with semicore ones, which free the next s and p shells. With either they were about 4% too small at O, and 3% too large at H. In four cells of amorphous InGaZnO₄, semicore potentials raised In's by 10%, Ga's by 9% and Zn's by 4%. No value here is corrected for that. In five defects' cells with the usual potentials, a cutoff of 600 eV or four k-points moved an element's in r²SCAN by under 1% on average. No larger cell was tried, and no second code has repeated a film. Against seven measured couplings of Zn, Ga and O in crystalline oxides and hydroxides, r²SCAN's median miss was 20%, which misses our bar of 15%, LAK's 20% and HSE06's 18%. r²SCAN's were 20 to 26% too small at three Ga, 43% at the one Zn, and up to 17% too large at three O. With semicore potentials, which we tried afterwards, its median miss was 18%. We found none at In or H, or in a film."], "members": [{"member": "cell 1, site 121, Ga 37 (3 O and 1 H)", "r²SCAN": 19.3, "LAK": 19.1, "HSE06": 19.5}, {"member": "cell 1, site 121, Ga 46 (3 O and 2 H)", "r²SCAN": 23.4, "LAK": 23.6, "HSE06": 24.4}, {"member": "cell 6, site 152, Ga 45 (2 O and 2 H)", "r²SCAN": 21.6, "LAK": 21.4, "HSE06": 22.2}], "agreement": {"margin": 0.2, "all methods": {"on_each_member's_sign": {"agree": 3, "disagree": 0}, "on_each_pair's_order": {"agree": 3, "disagree": 0}}, "LAK against r²SCAN": {"on_each_member's_sign": {"agree": 3, "disagree": 0}, "on_each_pair's_order": {"agree": 3, "disagree": 0}, "mean_difference": -0.0667, "mean_absolute_difference_as_percent_of_the_mean_size": 0.9, "mean_absolute_difference_in_changes_between_members_as_percent_of_their_mean_size": 9.8}, "HSE06 against r²SCAN": {"on_each_member's_sign": {"agree": 3, "disagree": 0}, "on_each_pair's_order": {"agree": 3, "disagree": 0}, "mean_difference": 0.6, "mean_absolute_difference_as_percent_of_the_mean_size": 2.8, "mean_absolute_difference_in_changes_between_members_as_percent_of_their_mean_size": 19.5}}}, {"quantity": "the size of ⁷¹Ga's C_Q at the nearest metal to an H on metal at charge +2, in MHz", "methods_and_checks": ["Plane-wave PAW DFT in VASP 6.6.1, with the potentials In_d, Ga_d_GW, Zn, O and H, at 450 eV, in a periodic amorphous cell of about 72 metal atoms, made self-consistent at the one k-point (¼, ¼, ¼). Each run begins with a rough one in PBEsol, which in a charged cell gives a BRMIX warning, as it starts from neutral atoms. Every run is a single point at a structure that r²SCAN relaxed in our DFT code, in a cell that a learned potential had quenched. A defect's structure is a minimum from a search about one site. It needn't be the lowest there, nor its charge the stable one. The cell has one defect for about 100 O, and a uniform background cancels any charge. Its O are matched to the perfect film's by the least movement, which also names any vacant site, and a distance from the defect is from the nearest of that site and its H. r²SCAN and LAK are meta-GGAs, and HSE06 is a screened hybrid. A quadrupole coupling, as NMR sees it, is C_Q = eQV_zz/h, where V_zz is the largest principal value in size of the electric field gradient at the nucleus, with the atoms at rest and no spin. η is that tensor's asymmetry, from 0 to 1, and near 1 the sign of C_Q means little. Q is 2.85783 for ²H, −25.58 for ¹⁷O, 772 for ¹¹⁵In, 107 for ⁷¹Ga and 122 for ⁶⁷Zn, in mb (Pyykkö, Mol. Phys. 116, 1328, 2018), the last good to 8%. The cores are frozen, so their polarisation is left out. The atoms described are any H, any hydroxyl's O, the nearest metal to any H on metal and, where electrons are trapped, the nearby metal or pair of metals whose spheres gain most s electrons in r²SCAN. Beside an H, those must also match the metals that hold the electrons in our DFT code. If that leaves no O or no metal, the most changed one is added, which is that within 4 Å whose 1s level the defect moves most, up or down. In, Ga and Zn count as bonded to O within 2.65, 2.35 and 2.5 Å, and to H within 2.45, 2.2 and 2.25, and H to O within 1.3. Against PySCF's r²SCAN with all electrons in 11 small molecules, the gradients at In, Ga and Zn were on average 10 to 12% too small with the usual potentials, and 2 to 4% with semicore ones, which free the next s and p shells. With either they were about 4% too small at O, and 3% too large at H. In four cells of amorphous InGaZnO₄, semicore potentials raised In's by 10%, Ga's by 9% and Zn's by 4%. No value here is corrected for that. In five defects' cells with the usual potentials, a cutoff of 600 eV or four k-points moved an element's in r²SCAN by under 1% on average. No larger cell was tried, and no second code has repeated a film. Against seven measured couplings of Zn, Ga and O in crystalline oxides and hydroxides, r²SCAN's median miss was 20%, which misses our bar of 15%, LAK's 20% and HSE06's 18%. r²SCAN's were 20 to 26% too small at three Ga, 43% at the one Zn, and up to 17% too large at three O. With semicore potentials, which we tried afterwards, its median miss was 18%. We found none at In or H, or in a film."], "members": [{"member": "cell 1, site 121, Ga 46 (3 O and 1 H)", "r²SCAN": 26.0, "LAK": 26.4, "HSE06": 27.0}, {"member": "cell 6, site 152, Ga 45 (3 O and 1 H)", "r²SCAN": 24.7, "LAK": 24.7, "HSE06": 25.3}], "agreement": {"margin": 0.2, "all methods": {"on_each_member's_sign": {"agree": 2, "disagree": 0}, "on_each_pair's_order": {"agree": 1, "disagree": 0}}, "LAK against r²SCAN": {"on_each_member's_sign": {"agree": 2, "disagree": 0}, "on_each_pair's_order": {"agree": 1, "disagree": 0}, "mean_difference": 0.2, "mean_absolute_difference_as_percent_of_the_mean_size": 0.8, "mean_absolute_difference_in_changes_between_members_as_percent_of_their_mean_size": 30.8}, "HSE06 against r²SCAN": {"on_each_member's_sign": {"agree": 2, "disagree": 0}, "on_each_pair's_order": {"agree": 1, "disagree": 0}, "mean_difference": 0.8, "mean_absolute_difference_as_percent_of_the_mean_size": 3.2, "mean_absolute_difference_in_changes_between_members_as_percent_of_their_mean_size": 30.8}}}, {"quantity": "the size of ²H's C_Q at an H on metal at charge +2, in MHz", "methods_and_checks": ["Plane-wave PAW DFT in VASP 6.6.1, with the potentials In_d, Ga_d_GW, Zn, O and H, at 450 eV, in a periodic amorphous cell of about 72 metal atoms, made self-consistent at the one k-point (¼, ¼, ¼). Each run begins with a rough one in PBEsol, which in a charged cell gives a BRMIX warning, as it starts from neutral atoms. Every run is a single point at a structure that r²SCAN relaxed in our DFT code, in a cell that a learned potential had quenched. A defect's structure is a minimum from a search about one site. It needn't be the lowest there, nor its charge the stable one. The cell has one defect for about 100 O, and a uniform background cancels any charge. Its O are matched to the perfect film's by the least movement, which also names any vacant site, and a distance from the defect is from the nearest of that site and its H. r²SCAN and LAK are meta-GGAs, and HSE06 is a screened hybrid. A quadrupole coupling, as NMR sees it, is C_Q = eQV_zz/h, where V_zz is the largest principal value in size of the electric field gradient at the nucleus, with the atoms at rest and no spin. η is that tensor's asymmetry, from 0 to 1, and near 1 the sign of C_Q means little. Q is 2.85783 for ²H, −25.58 for ¹⁷O, 772 for ¹¹⁵In, 107 for ⁷¹Ga and 122 for ⁶⁷Zn, in mb (Pyykkö, Mol. Phys. 116, 1328, 2018), the last good to 8%. The cores are frozen, so their polarisation is left out. The atoms described are any H, any hydroxyl's O, the nearest metal to any H on metal and, where electrons are trapped, the nearby metal or pair of metals whose spheres gain most s electrons in r²SCAN. Beside an H, those must also match the metals that hold the electrons in our DFT code. If that leaves no O or no metal, the most changed one is added, which is that within 4 Å whose 1s level the defect moves most, up or down. In, Ga and Zn count as bonded to O within 2.65, 2.35 and 2.5 Å, and to H within 2.45, 2.2 and 2.25, and H to O within 1.3. Against PySCF's r²SCAN with all electrons in 11 small molecules, the gradients at In, Ga and Zn were on average 10 to 12% too small with the usual potentials, and 2 to 4% with semicore ones, which free the next s and p shells. With either they were about 4% too small at O, and 3% too large at H. In four cells of amorphous InGaZnO₄, semicore potentials raised In's by 10%, Ga's by 9% and Zn's by 4%. No value here is corrected for that. In five defects' cells with the usual potentials, a cutoff of 600 eV or four k-points moved an element's in r²SCAN by under 1% on average. No larger cell was tried, and no second code has repeated a film. Against seven measured couplings of Zn, Ga and O in crystalline oxides and hydroxides, r²SCAN's median miss was 20%, which misses our bar of 15%, LAK's 20% and HSE06's 18%. r²SCAN's were 20 to 26% too small at three Ga, 43% at the one Zn, and up to 17% too large at three O. With semicore potentials, which we tried afterwards, its median miss was 18%. We found none at In or H, or in a film."], "members": [{"member": "cell 1, site 121, H 167 (Ga)", "r²SCAN": 0.067, "LAK": 0.07, "HSE06": 0.068}, {"member": "cell 2, site 113, H 167 (In2)", "r²SCAN": 0.054, "LAK": 0.056, "HSE06": 0.055}, {"member": "cell 3, site 76, H 167 (In2)", "r²SCAN": 0.026, "LAK": 0.028, "HSE06": 0.028}, {"member": "cell 4, site 127, H 167 (In2)", "r²SCAN": 0.026, "LAK": 0.027, "HSE06": 0.028}, {"member": "cell 5, site 72, H 167 (In2)", "r²SCAN": 0.055, "LAK": 0.057, "HSE06": 0.055}, {"member": "cell 6, site 152, H 167 (GaZn)", "r²SCAN": 0.073, "LAK": 0.076, "HSE06": 0.073}], "agreement": {"margin": 0.002, "all methods": {"on_each_member's_sign": {"agree": 6, "disagree": 0}, "on_each_pair's_order": {"agree": 13, "disagree": 0, "too_close_to_tell": 2}}, "LAK against r²SCAN": {"on_each_member's_sign": {"agree": 6, "disagree": 0}, "on_each_pair's_order": {"agree": 13, "disagree": 0, "too_close_to_tell": 2}, "mean_difference": 0.00217, "mean_absolute_difference_as_percent_of_the_mean_size": 4.3, "mean_absolute_difference_in_changes_between_members_as_percent_of_their_mean_size": 3.6}, "HSE06 against r²SCAN": {"on_each_member's_sign": {"agree": 6, "disagree": 0}, "on_each_pair's_order": {"agree": 13, "disagree": 0, "too_close_to_tell": 2}, "mean_difference": 0.001, "mean_absolute_difference_as_percent_of_the_mean_size": 2.0, "mean_absolute_difference_in_changes_between_members_as_percent_of_their_mean_size": 4.5}}}, {"quantity": "the size of ²H's C_Q at an H on metal at charge 0, in MHz", "methods_and_checks": ["Plane-wave PAW DFT in VASP 6.6.1, with the potentials In_d, Ga_d_GW, Zn, O and H, at 450 eV, in a periodic amorphous cell of about 72 metal atoms, made self-consistent at the one k-point (¼, ¼, ¼). Each run begins with a rough one in PBEsol, which in a charged cell gives a BRMIX warning, as it starts from neutral atoms. Every run is a single point at a structure that r²SCAN relaxed in our DFT code, in a cell that a learned potential had quenched. A defect's structure is a minimum from a search about one site. It needn't be the lowest there, nor its charge the stable one. The cell has one defect for about 100 O, and a uniform background cancels any charge. Its O are matched to the perfect film's by the least movement, which also names any vacant site, and a distance from the defect is from the nearest of that site and its H. r²SCAN and LAK are meta-GGAs, and HSE06 is a screened hybrid. A quadrupole coupling, as NMR sees it, is C_Q = eQV_zz/h, where V_zz is the largest principal value in size of the electric field gradient at the nucleus, with the atoms at rest and no spin. η is that tensor's asymmetry, from 0 to 1, and near 1 the sign of C_Q means little. Q is 2.85783 for ²H, −25.58 for ¹⁷O, 772 for ¹¹⁵In, 107 for ⁷¹Ga and 122 for ⁶⁷Zn, in mb (Pyykkö, Mol. Phys. 116, 1328, 2018), the last good to 8%. The cores are frozen, so their polarisation is left out. The atoms described are any H, any hydroxyl's O, the nearest metal to any H on metal and, where electrons are trapped, the nearby metal or pair of metals whose spheres gain most s electrons in r²SCAN. Beside an H, those must also match the metals that hold the electrons in our DFT code. If that leaves no O or no metal, the most changed one is added, which is that within 4 Å whose 1s level the defect moves most, up or down. In, Ga and Zn count as bonded to O within 2.65, 2.35 and 2.5 Å, and to H within 2.45, 2.2 and 2.25, and H to O within 1.3. Against PySCF's r²SCAN with all electrons in 11 small molecules, the gradients at In, Ga and Zn were on average 10 to 12% too small with the usual potentials, and 2 to 4% with semicore ones, which free the next s and p shells. With either they were about 4% too small at O, and 3% too large at H. In four cells of amorphous InGaZnO₄, semicore potentials raised In's by 10%, Ga's by 9% and Zn's by 4%. No value here is corrected for that. In five defects' cells with the usual potentials, a cutoff of 600 eV or four k-points moved an element's in r²SCAN by under 1% on average. No larger cell was tried, and no second code has repeated a film. Against seven measured couplings of Zn, Ga and O in crystalline oxides and hydroxides, r²SCAN's median miss was 20%, which misses our bar of 15%, LAK's 20% and HSE06's 18%. r²SCAN's were 20 to 26% too small at three Ga, 43% at the one Zn, and up to 17% too large at three O. With semicore potentials, which we tried afterwards, its median miss was 18%. We found none at In or H, or in a film."], "members": [{"member": "cell 1, site 121, H 167 (Ga2)", "r²SCAN": 0.084, "LAK": 0.087, "HSE06": 0.086}, {"member": "cell 1, site 121, H 168 (In2Ga)", "r²SCAN": 0.051, "LAK": 0.054, "HSE06": 0.054}, {"member": "cell 2, site 113, H 167 (In2)", "r²SCAN": 0.093, "LAK": 0.097, "HSE06": 0.095}, {"member": "cell 2, site 113, H 168 (In3)", "r²SCAN": 0.065, "LAK": 0.067, "HSE06": 0.066}, {"member": "cell 3, site 76, H 167 (In2)", "r²SCAN": 0.035, "LAK": 0.036, "HSE06": 0.036}, {"member": "cell 3, site 76, H 168 (In2)", "r²SCAN": 0.064, "LAK": 0.067, "HSE06": 0.064}, {"member": "cell 4, site 127, H 167 (InGa)", "r²SCAN": 0.033, "LAK": 0.035, "HSE06": 0.034}, {"member": "cell 4, site 127, H 168 (InZn)", "r²SCAN": 0.056, "LAK": 0.058, "HSE06": 0.059}, {"member": "cell 5, site 72, H 167 (In2Zn)", "r²SCAN": 0.043, "LAK": 0.045, "HSE06": 0.044}, {"member": "cell 5, site 72, H 168 (In2)", "r²SCAN": 0.068, "LAK": 0.071, "HSE06": 0.07}, {"member": "cell 6, site 152, H 167 (Ga)", "r²SCAN": 0.078, "LAK": 0.081, "HSE06": 0.079}, {"member": "cell 6, site 152, H 168 (GaZn)", "r²SCAN": 0.049, "LAK": 0.05, "HSE06": 0.05}], "agreement": {"margin": 0.002, "all methods": {"on_each_member's_sign": {"agree": 12, "disagree": 0}, "on_each_pair's_order": {"agree": 63, "disagree": 0, "too_close_to_tell": 3}}, "LAK against r²SCAN": {"on_each_member's_sign": {"agree": 12, "disagree": 0}, "on_each_pair's_order": {"agree": 63, "disagree": 0, "too_close_to_tell": 3}, "mean_difference": 0.00242, "mean_absolute_difference_as_percent_of_the_mean_size": 4.0, "mean_absolute_difference_in_changes_between_members_as_percent_of_their_mean_size": 4.5}, "HSE06 against r²SCAN": {"on_each_member's_sign": {"agree": 12, "disagree": 0}, "on_each_pair's_order": {"agree": 63, "disagree": 0, "too_close_to_tell": 3}, "mean_difference": 0.0015, "mean_absolute_difference_as_percent_of_the_mean_size": 2.5, "mean_absolute_difference_in_changes_between_members_as_percent_of_their_mean_size": 4.4}}}, {"quantity": "the size of ²H's C_Q at a hydroxyl's H at charge +2, in MHz", "methods_and_checks": ["Plane-wave PAW DFT in VASP 6.6.1, with the potentials In_d, Ga_d_GW, Zn, O and H, at 450 eV, in a periodic amorphous cell of about 72 metal atoms, made self-consistent at the one k-point (¼, ¼, ¼). Each run begins with a rough one in PBEsol, which in a charged cell gives a BRMIX warning, as it starts from neutral atoms. Every run is a single point at a structure that r²SCAN relaxed in our DFT code, in a cell that a learned potential had quenched. A defect's structure is a minimum from a search about one site. It needn't be the lowest there, nor its charge the stable one. The cell has one defect for about 100 O, and a uniform background cancels any charge. Its O are matched to the perfect film's by the least movement, which also names any vacant site, and a distance from the defect is from the nearest of that site and its H. r²SCAN and LAK are meta-GGAs, and HSE06 is a screened hybrid. A quadrupole coupling, as NMR sees it, is C_Q = eQV_zz/h, where V_zz is the largest principal value in size of the electric field gradient at the nucleus, with the atoms at rest and no spin. η is that tensor's asymmetry, from 0 to 1, and near 1 the sign of C_Q means little. Q is 2.85783 for ²H, −25.58 for ¹⁷O, 772 for ¹¹⁵In, 107 for ⁷¹Ga and 122 for ⁶⁷Zn, in mb (Pyykkö, Mol. Phys. 116, 1328, 2018), the last good to 8%. The cores are frozen, so their polarisation is left out. The atoms described are any H, any hydroxyl's O, the nearest metal to any H on metal and, where electrons are trapped, the nearby metal or pair of metals whose spheres gain most s electrons in r²SCAN. Beside an H, those must also match the metals that hold the electrons in our DFT code. If that leaves no O or no metal, the most changed one is added, which is that within 4 Å whose 1s level the defect moves most, up or down. In, Ga and Zn count as bonded to O within 2.65, 2.35 and 2.5 Å, and to H within 2.45, 2.2 and 2.25, and H to O within 1.3. Against PySCF's r²SCAN with all electrons in 11 small molecules, the gradients at In, Ga and Zn were on average 10 to 12% too small with the usual potentials, and 2 to 4% with semicore ones, which free the next s and p shells. With either they were about 4% too small at O, and 3% too large at H. In four cells of amorphous InGaZnO₄, semicore potentials raised In's by 10%, Ga's by 9% and Zn's by 4%. No value here is corrected for that. In five defects' cells with the usual potentials, a cutoff of 600 eV or four k-points moved an element's in r²SCAN by under 1% on average. No larger cell was tried, and no second code has repeated a film. Against seven measured couplings of Zn, Ga and O in crystalline oxides and hydroxides, r²SCAN's median miss was 20%, which misses our bar of 15%, LAK's 20% and HSE06's 18%. r²SCAN's were 20 to 26% too small at three Ga, 43% at the one Zn, and up to 17% too large at three O. With semicore potentials, which we tried afterwards, its median miss was 18%. We found none at In or H, or in a film."], "members": [{"member": "cell 1, site 121, H 168 (InGaZn)", "r²SCAN": 0.125, "LAK": 0.12, "HSE06": 0.124}, {"member": "cell 2, site 113, H 168 (In3)", "r²SCAN": 0.201, "LAK": 0.199, "HSE06": 0.202}, {"member": "cell 3, site 76, H 168 (In2)", "r²SCAN": 0.286, "LAK": 0.286, "HSE06": 0.287}, {"member": "cell 4, site 127, H 168 (InZn)", "r²SCAN": 0.279, "LAK": 0.279, "HSE06": 0.281}, {"member": "cell 5, site 72, H 168 (In3)", "r²SCAN": 0.263, "LAK": 0.263, "HSE06": 0.264}, {"member": "cell 6, site 152, H 168 (InZn)", "r²SCAN": 0.29, "LAK": 0.291, "HSE06": 0.292}], "agreement": {"margin": 0.002, "all methods": {"on_each_member's_sign": {"agree": 6, "disagree": 0}, "on_each_pair's_order": {"agree": 15, "disagree": 0}}, "LAK against r²SCAN": {"on_each_member's_sign": {"agree": 6, "disagree": 0}, "on_each_pair's_order": {"agree": 15, "disagree": 0}, "mean_difference": -0.001, "mean_absolute_difference_as_percent_of_the_mean_size": 0.6, "mean_absolute_difference_in_changes_between_members_as_percent_of_their_mean_size": 3.3}, "HSE06 against r²SCAN": {"on_each_member's_sign": {"agree": 6, "disagree": 0}, "on_each_pair's_order": {"agree": 15, "disagree": 0}, "mean_difference": 0.001, "mean_absolute_difference_as_percent_of_the_mean_size": 0.6, "mean_absolute_difference_in_changes_between_members_as_percent_of_their_mean_size": 1.6}}}, {"quantity": "the size of ¹⁷O's C_Q at the most changed O within 4 Å at charge 0, in MHz", "methods_and_checks": ["Plane-wave PAW DFT in VASP 6.6.1, with the potentials In_d, Ga_d_GW, Zn, O and H, at 450 eV, in a periodic amorphous cell of about 72 metal atoms, made self-consistent at the one k-point (¼, ¼, ¼). Each run begins with a rough one in PBEsol, which in a charged cell gives a BRMIX warning, as it starts from neutral atoms. Every run is a single point at a structure that r²SCAN relaxed in our DFT code, in a cell that a learned potential had quenched. A defect's structure is a minimum from a search about one site. It needn't be the lowest there, nor its charge the stable one. The cell has one defect for about 100 O, and a uniform background cancels any charge. Its O are matched to the perfect film's by the least movement, which also names any vacant site, and a distance from the defect is from the nearest of that site and its H. r²SCAN and LAK are meta-GGAs, and HSE06 is a screened hybrid. A quadrupole coupling, as NMR sees it, is C_Q = eQV_zz/h, where V_zz is the largest principal value in size of the electric field gradient at the nucleus, with the atoms at rest and no spin. η is that tensor's asymmetry, from 0 to 1, and near 1 the sign of C_Q means little. Q is 2.85783 for ²H, −25.58 for ¹⁷O, 772 for ¹¹⁵In, 107 for ⁷¹Ga and 122 for ⁶⁷Zn, in mb (Pyykkö, Mol. Phys. 116, 1328, 2018), the last good to 8%. The cores are frozen, so their polarisation is left out. The atoms described are any H, any hydroxyl's O, the nearest metal to any H on metal and, where electrons are trapped, the nearby metal or pair of metals whose spheres gain most s electrons in r²SCAN. Beside an H, those must also match the metals that hold the electrons in our DFT code. If that leaves no O or no metal, the most changed one is added, which is that within 4 Å whose 1s level the defect moves most, up or down. In, Ga and Zn count as bonded to O within 2.65, 2.35 and 2.5 Å, and to H within 2.45, 2.2 and 2.25, and H to O within 1.3. Against PySCF's r²SCAN with all electrons in 11 small molecules, the gradients at In, Ga and Zn were on average 10 to 12% too small with the usual potentials, and 2 to 4% with semicore ones, which free the next s and p shells. With either they were about 4% too small at O, and 3% too large at H. In four cells of amorphous InGaZnO₄, semicore potentials raised In's by 10%, Ga's by 9% and Zn's by 4%. No value here is corrected for that. In five defects' cells with the usual potentials, a cutoff of 600 eV or four k-points moved an element's in r²SCAN by under 1% on average. No larger cell was tried, and no second code has repeated a film. Against seven measured couplings of Zn, Ga and O in crystalline oxides and hydroxides, r²SCAN's median miss was 20%, which misses our bar of 15%, LAK's 20% and HSE06's 18%. r²SCAN's were 20 to 26% too small at three Ga, 43% at the one Zn, and up to 17% too large at three O. With semicore potentials, which we tried afterwards, its median miss was 18%. We found none at In or H, or in a film."], "members": [{"member": "cell 1, site 121, O 125 (InGaZn)", "r²SCAN": 5.49, "LAK": 5.17, "HSE06": 5.65}, {"member": "cell 2, site 113, O 158 (In3Zn)", "r²SCAN": 1.6, "LAK": 1.55, "HSE06": 1.69}, {"member": "cell 3, site 76, O 92 (InGaZn)", "r²SCAN": 4.91, "LAK": 4.51, "HSE06": 5.14}, {"member": "cell 4, site 127, O 140 (In2GaZn)", "r²SCAN": 2.11, "LAK": 2.02, "HSE06": 2.24}, {"member": "cell 5, site 72, O 83 (In4)", "r²SCAN": 2.26, "LAK": 2.14, "HSE06": 2.37}, {"member": "cell 6, site 152, O 98 (In3)", "r²SCAN": 5.58, "LAK": 5.12, "HSE06": 5.9}], "agreement": {"margin": 0.02, "all methods": {"on_each_member's_sign": {"agree": 6, "disagree": 0}, "on_each_pair's_order": {"agree": 14, "disagree": 1}}, "LAK against r²SCAN": {"on_each_member's_sign": {"agree": 6, "disagree": 0}, "on_each_pair's_order": {"agree": 14, "disagree": 1}, "mean_difference": -0.24, "mean_absolute_difference_as_percent_of_the_mean_size": 6.6, "mean_absolute_difference_in_changes_between_members_as_percent_of_their_mean_size": 9.7}, "HSE06 against r²SCAN": {"on_each_member's_sign": {"agree": 6, "disagree": 0}, "on_each_pair's_order": {"agree": 15, "disagree": 0}, "mean_difference": 0.173, "mean_absolute_difference_as_percent_of_the_mean_size": 4.7, "mean_absolute_difference_in_changes_between_members_as_percent_of_their_mean_size": 4.7}}}, {"quantity": "the size of ¹⁷O's C_Q at a hydroxyl's O at charge +2, in MHz", "methods_and_checks": ["Plane-wave PAW DFT in VASP 6.6.1, with the potentials In_d, Ga_d_GW, Zn, O and H, at 450 eV, in a periodic amorphous cell of about 72 metal atoms, made self-consistent at the one k-point (¼, ¼, ¼). Each run begins with a rough one in PBEsol, which in a charged cell gives a BRMIX warning, as it starts from neutral atoms. Every run is a single point at a structure that r²SCAN relaxed in our DFT code, in a cell that a learned potential had quenched. A defect's structure is a minimum from a search about one site. It needn't be the lowest there, nor its charge the stable one. The cell has one defect for about 100 O, and a uniform background cancels any charge. Its O are matched to the perfect film's by the least movement, which also names any vacant site, and a distance from the defect is from the nearest of that site and its H. r²SCAN and LAK are meta-GGAs, and HSE06 is a screened hybrid. A quadrupole coupling, as NMR sees it, is C_Q = eQV_zz/h, where V_zz is the largest principal value in size of the electric field gradient at the nucleus, with the atoms at rest and no spin. η is that tensor's asymmetry, from 0 to 1, and near 1 the sign of C_Q means little. Q is 2.85783 for ²H, −25.58 for ¹⁷O, 772 for ¹¹⁵In, 107 for ⁷¹Ga and 122 for ⁶⁷Zn, in mb (Pyykkö, Mol. Phys. 116, 1328, 2018), the last good to 8%. The cores are frozen, so their polarisation is left out. The atoms described are any H, any hydroxyl's O, the nearest metal to any H on metal and, where electrons are trapped, the nearby metal or pair of metals whose spheres gain most s electrons in r²SCAN. Beside an H, those must also match the metals that hold the electrons in our DFT code. If that leaves no O or no metal, the most changed one is added, which is that within 4 Å whose 1s level the defect moves most, up or down. In, Ga and Zn count as bonded to O within 2.65, 2.35 and 2.5 Å, and to H within 2.45, 2.2 and 2.25, and H to O within 1.3. Against PySCF's r²SCAN with all electrons in 11 small molecules, the gradients at In, Ga and Zn were on average 10 to 12% too small with the usual potentials, and 2 to 4% with semicore ones, which free the next s and p shells. With either they were about 4% too small at O, and 3% too large at H. In four cells of amorphous InGaZnO₄, semicore potentials raised In's by 10%, Ga's by 9% and Zn's by 4%. No value here is corrected for that. In five defects' cells with the usual potentials, a cutoff of 600 eV or four k-points moved an element's in r²SCAN by under 1% on average. No larger cell was tried, and no second code has repeated a film. Against seven measured couplings of Zn, Ga and O in crystalline oxides and hydroxides, r²SCAN's median miss was 20%, which misses our bar of 15%, LAK's 20% and HSE06's 18%. r²SCAN's were 20 to 26% too small at three Ga, 43% at the one Zn, and up to 17% too large at three O. With semicore potentials, which we tried afterwards, its median miss was 18%. We found none at In or H, or in a film."], "members": [{"member": "cell 1, site 121, O 125 (InGaZn)", "r²SCAN": 2.47, "LAK": 2.73, "HSE06": 2.51}, {"member": "cell 2, site 113, O 109 (In3)", "r²SCAN": 4.12, "LAK": 4.47, "HSE06": 4.11}, {"member": "cell 3, site 76, O 127 (In2)", "r²SCAN": 5.99, "LAK": 6.31, "HSE06": 5.95}, {"member": "cell 4, site 127, O 87 (InZn)", "r²SCAN": 6.63, "LAK": 6.85, "HSE06": 6.71}, {"member": "cell 5, site 72, O 120 (In3)", "r²SCAN": 5.78, "LAK": 6.07, "HSE06": 5.79}, {"member": "cell 6, site 152, O 126 (InZn)", "r²SCAN": 6.1, "LAK": 6.41, "HSE06": 6.1}], "agreement": {"margin": 0.02, "all methods": {"on_each_member's_sign": {"agree": 6, "disagree": 0}, "on_each_pair's_order": {"agree": 15, "disagree": 0}}, "LAK against r²SCAN": {"on_each_member's_sign": {"agree": 6, "disagree": 0}, "on_each_pair's_order": {"agree": 15, "disagree": 0}, "mean_difference": 0.292, "mean_absolute_difference_as_percent_of_the_mean_size": 5.6, "mean_absolute_difference_in_changes_between_members_as_percent_of_their_mean_size": 3.2}, "HSE06 against r²SCAN": {"on_each_member's_sign": {"agree": 6, "disagree": 0}, "on_each_pair's_order": {"agree": 15, "disagree": 0}, "mean_difference": 0.0133, "mean_absolute_difference_as_percent_of_the_mean_size": 0.6, "mean_absolute_difference_in_changes_between_members_as_percent_of_their_mean_size": 2.8}}}, {"quantity": "the size of ¹¹⁵In's C_Q at the nearest metal to an H on metal at charge +2, in MHz", "methods_and_checks": ["Plane-wave PAW DFT in VASP 6.6.1, with the potentials In_d, Ga_d_GW, Zn, O and H, at 450 eV, in a periodic amorphous cell of about 72 metal atoms, made self-consistent at the one k-point (¼, ¼, ¼). Each run begins with a rough one in PBEsol, which in a charged cell gives a BRMIX warning, as it starts from neutral atoms. Every run is a single point at a structure that r²SCAN relaxed in our DFT code, in a cell that a learned potential had quenched. A defect's structure is a minimum from a search about one site. It needn't be the lowest there, nor its charge the stable one. The cell has one defect for about 100 O, and a uniform background cancels any charge. Its O are matched to the perfect film's by the least movement, which also names any vacant site, and a distance from the defect is from the nearest of that site and its H. r²SCAN and LAK are meta-GGAs, and HSE06 is a screened hybrid. A quadrupole coupling, as NMR sees it, is C_Q = eQV_zz/h, where V_zz is the largest principal value in size of the electric field gradient at the nucleus, with the atoms at rest and no spin. η is that tensor's asymmetry, from 0 to 1, and near 1 the sign of C_Q means little. Q is 2.85783 for ²H, −25.58 for ¹⁷O, 772 for ¹¹⁵In, 107 for ⁷¹Ga and 122 for ⁶⁷Zn, in mb (Pyykkö, Mol. Phys. 116, 1328, 2018), the last good to 8%. The cores are frozen, so their polarisation is left out. The atoms described are any H, any hydroxyl's O, the nearest metal to any H on metal and, where electrons are trapped, the nearby metal or pair of metals whose spheres gain most s electrons in r²SCAN. Beside an H, those must also match the metals that hold the electrons in our DFT code. If that leaves no O or no metal, the most changed one is added, which is that within 4 Å whose 1s level the defect moves most, up or down. In, Ga and Zn count as bonded to O within 2.65, 2.35 and 2.5 Å, and to H within 2.45, 2.2 and 2.25, and H to O within 1.3. Against PySCF's r²SCAN with all electrons in 11 small molecules, the gradients at In, Ga and Zn were on average 10 to 12% too small with the usual potentials, and 2 to 4% with semicore ones, which free the next s and p shells. With either they were about 4% too small at O, and 3% too large at H. In four cells of amorphous InGaZnO₄, semicore potentials raised In's by 10%, Ga's by 9% and Zn's by 4%. No value here is corrected for that. In five defects' cells with the usual potentials, a cutoff of 600 eV or four k-points moved an element's in r²SCAN by under 1% on average. No larger cell was tried, and no second code has repeated a film. Against seven measured couplings of Zn, Ga and O in crystalline oxides and hydroxides, r²SCAN's median miss was 20%, which misses our bar of 15%, LAK's 20% and HSE06's 18%. r²SCAN's were 20 to 26% too small at three Ga, 43% at the one Zn, and up to 17% too large at three O. With semicore potentials, which we tried afterwards, its median miss was 18%. We found none at In or H, or in a film."], "members": [{"member": "cell 2, site 113, In 14 (4 O and 1 H)", "r²SCAN": 305.0, "LAK": 301.0, "HSE06": 323.0}, {"member": "cell 3, site 76, In 27 (5 O and 1 H)", "r²SCAN": 195.0, "LAK": 191.0, "HSE06": 204.0}, {"member": "cell 4, site 127, In 4 (5 O and 1 H)", "r²SCAN": 216.0, "LAK": 215.0, "HSE06": 226.0}, {"member": "cell 5, site 72, In 12 (5 O and 1 H)", "r²SCAN": 346.0, "LAK": 343.0, "HSE06": 361.0}], "agreement": {"margin": 2.0, "all methods": {"on_each_member's_sign": {"agree": 4, "disagree": 0}, "on_each_pair's_order": {"agree": 6, "disagree": 0}}, "LAK against r²SCAN": {"on_each_member's_sign": {"agree": 4, "disagree": 0}, "on_each_pair's_order": {"agree": 6, "disagree": 0}, "mean_difference": -3.0, "mean_absolute_difference_as_percent_of_the_mean_size": 1.1, "mean_absolute_difference_in_changes_between_members_as_percent_of_their_mean_size": 1.8}, "HSE06 against r²SCAN": {"on_each_member's_sign": {"agree": 4, "disagree": 0}, "on_each_pair's_order": {"agree": 6, "disagree": 0}, "mean_difference": 13.0, "mean_absolute_difference_as_percent_of_the_mean_size": 4.9, "mean_absolute_difference_in_changes_between_members_as_percent_of_their_mean_size": 5.9}}}, {"quantity": "the size of ¹¹⁵In's C_Q at the nearest metal to an H on metal at charge 0, in MHz", "methods_and_checks": ["Plane-wave PAW DFT in VASP 6.6.1, with the potentials In_d, Ga_d_GW, Zn, O and H, at 450 eV, in a periodic amorphous cell of about 72 metal atoms, made self-consistent at the one k-point (¼, ¼, ¼). Each run begins with a rough one in PBEsol, which in a charged cell gives a BRMIX warning, as it starts from neutral atoms. Every run is a single point at a structure that r²SCAN relaxed in our DFT code, in a cell that a learned potential had quenched. A defect's structure is a minimum from a search about one site. It needn't be the lowest there, nor its charge the stable one. The cell has one defect for about 100 O, and a uniform background cancels any charge. Its O are matched to the perfect film's by the least movement, which also names any vacant site, and a distance from the defect is from the nearest of that site and its H. r²SCAN and LAK are meta-GGAs, and HSE06 is a screened hybrid. A quadrupole coupling, as NMR sees it, is C_Q = eQV_zz/h, where V_zz is the largest principal value in size of the electric field gradient at the nucleus, with the atoms at rest and no spin. η is that tensor's asymmetry, from 0 to 1, and near 1 the sign of C_Q means little. Q is 2.85783 for ²H, −25.58 for ¹⁷O, 772 for ¹¹⁵In, 107 for ⁷¹Ga and 122 for ⁶⁷Zn, in mb (Pyykkö, Mol. Phys. 116, 1328, 2018), the last good to 8%. The cores are frozen, so their polarisation is left out. The atoms described are any H, any hydroxyl's O, the nearest metal to any H on metal and, where electrons are trapped, the nearby metal or pair of metals whose spheres gain most s electrons in r²SCAN. Beside an H, those must also match the metals that hold the electrons in our DFT code. If that leaves no O or no metal, the most changed one is added, which is that within 4 Å whose 1s level the defect moves most, up or down. In, Ga and Zn count as bonded to O within 2.65, 2.35 and 2.5 Å, and to H within 2.45, 2.2 and 2.25, and H to O within 1.3. Against PySCF's r²SCAN with all electrons in 11 small molecules, the gradients at In, Ga and Zn were on average 10 to 12% too small with the usual potentials, and 2 to 4% with semicore ones, which free the next s and p shells. With either they were about 4% too small at O, and 3% too large at H. In four cells of amorphous InGaZnO₄, semicore potentials raised In's by 10%, Ga's by 9% and Zn's by 4%. No value here is corrected for that. In five defects' cells with the usual potentials, a cutoff of 600 eV or four k-points moved an element's in r²SCAN by under 1% on average. No larger cell was tried, and no second code has repeated a film. Against seven measured couplings of Zn, Ga and O in crystalline oxides and hydroxides, r²SCAN's median miss was 20%, which misses our bar of 15%, LAK's 20% and HSE06's 18%. r²SCAN's were 20 to 26% too small at three Ga, 43% at the one Zn, and up to 17% too large at three O. With semicore potentials, which we tried afterwards, its median miss was 18%. We found none at In or H, or in a film."], "members": [{"member": "cell 2, site 113, In 15 (4 O and 1 H)", "r²SCAN": 148.0, "LAK": 147.0, "HSE06": 149.0}, {"member": "cell 2, site 113, In 3 (5 O and 1 H)", "r²SCAN": 278.0, "LAK": 277.0, "HSE06": 289.0}, {"member": "cell 3, site 76, In 0 (3 O and 1 H)", "r²SCAN": 305.0, "LAK": 300.0, "HSE06": 319.0}, {"member": "cell 3, site 76, In 27 (5 O and 1 H)", "r²SCAN": 224.0, "LAK": 222.0, "HSE06": 233.0}, {"member": "cell 4, site 127, In 15 (5 O and 1 H)", "r²SCAN": 284.0, "LAK": 286.0, "HSE06": 297.0}, {"member": "cell 4, site 127, In 4 (5 O and 1 H)", "r²SCAN": 260.0, "LAK": 262.0, "HSE06": 271.0}, {"member": "cell 5, site 72, In 11 (5 O and 1 H)", "r²SCAN": 76.0, "LAK": 74.0, "HSE06": 77.0}, {"member": "cell 5, site 72, In 12 (5 O and 1 H)", "r²SCAN": 175.0, "LAK": 174.0, "HSE06": 181.0}], "agreement": {"margin": 2.0, "all methods": {"on_each_member's_sign": {"agree": 8, "disagree": 0}, "on_each_pair's_order": {"agree": 28, "disagree": 0}}, "LAK against r²SCAN": {"on_each_member's_sign": {"agree": 8, "disagree": 0}, "on_each_pair's_order": {"agree": 28, "disagree": 0}, "mean_difference": -1.0, "mean_absolute_difference_as_percent_of_the_mean_size": 0.9, "mean_absolute_difference_in_changes_between_members_as_percent_of_their_mean_size": 2.7}, "HSE06 against r²SCAN": {"on_each_member's_sign": {"agree": 8, "disagree": 0}, "on_each_pair's_order": {"agree": 28, "disagree": 0}, "mean_difference": 8.25, "mean_absolute_difference_as_percent_of_the_mean_size": 3.8, "mean_absolute_difference_in_changes_between_members_as_percent_of_their_mean_size": 6.4}}}]}